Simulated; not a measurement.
{"subject": "Diffusion of Sc along the Σ3 (111)[1-10] symmetric tilt boundary of Mo (bcc)", "series": ["Solutes and the host's own atoms diffusing along the Σ3 (111)[1-10] symmetric tilt boundary of Mo (bcc), in which the moving element changes", "Diffusion of Sc along grain boundaries of Mo (bcc), in which the boundary changes", "Diffusion of Sc along the Σ3 (111)[1-10] symmetric tilt boundary of metals, in which the host changes"], "method": "Plane-wave PAW r²SCAN, at a cutoff of 450 eV, with no spin–orbit coupling, zero-point energy, tunnelling or entropy. The periodic cell has 120 sites and one defect, 8.9 Å from its images. Its size is fixed, as are the atoms at its second boundary, 13.9 Å away. The perfect crystal's cell has 128 sites, and meshes that are about as dense. A learned potential proposed the defect's forms and the hops between them, some of several atoms at once, within about 4.5 Å of the boundary. An optimiser of ours then relaxed on r²SCAN's forces the forms that might be lowest, and the forms and saddles of the lowest routes, aiming at 0.03 eV/Å, on 6 k-points and with a Gaussian smearing of 0.25 eV. Those runs had no spin. It passed by those of the host's hops that the potential, corrected by the case's DFT results, put about 0.3 eV or more under their route's top. Hops in which atoms pass from site to site in a ring round the cell were left out. Each relaxed hop was traced from end to end, in steps that move no atom by more than about 1 Å, so a short one may have no points but its ends and its top. No frequencies were calculated. Each energy is a single point on 30 k-points, with a search for lower electronic states, extrapolated from a smearing of 0.15 eV. There the program solves a few k-points and interpolates to the rest, and the search's trials take a coarser mesh. The other methods are such single points on r²SCAN's deciding structures, on 30 k-points, scaled to their own volume of Mo: PBEsol (300 eV, lengths × 0.9932) and RPBE (300 eV, lengths × 1.008). Lengths, charges and moments are r²SCAN's. A route is a chain of hops that carries Sc on without end, at least partly along the named direction, and its migration barrier is its highest point over that defect's lowest form. A guest and its vacancy or extra atom travel together, within about half the cell's width, so routes on which they part are left out. Each activation energy counts from the lowest state in its own cell, so where the boundary binds the mover it can have a higher one than the crystal and still carry more. An activation energy adds the cost of forming that defect from the lowest state of Sc in the same cell, with the host's atoms taken from or given to the perfect crystal.", "known_errors": "In random cases without a gap, a second search, twice as hard and on another potential, changed the easiest direction's value by 0.03 eV on average (2% of the mean value), and by over 0.1 eV in 4 of 32, and the other direction's by 0.02 eV on average (1% of the mean value), and by over 0.1 eV in 3 of 32. In tests, mostly of metals' grain boundaries, a new search in a cell of about twice the area changed the easiest direction's value by 0.15 eV on average (8% of the mean value), and by over 0.1 eV in 7 of 12, and the other direction's by 0.13 eV on average (6% of the mean value), and by over 0.1 eV in 3 of 11. One ordered boundary or interface at 0 K isn't a real one, which is more disordered and has many routes.", "lab_check": "This sort missed its lab check, of activation energies in metals. Differences between guests in one metal were off by 0.41 eV, or 148% of their measured size. Differences between metals' self-diffusion were off by 0.50 eV, or 54% of their measured size. Most guests' measurements are of the triple product, which includes segregation, and were compared with the route's top over the guest in the perfect crystal. The median of three of our higher-energy boundaries stood for a polycrystal. Each was taken in its easiest direction, though a real polycrystal needs the harder ones too.", "clean_boundary": {"method": "r²SCAN", "crystal": "bcc", "sigma": 3, "disorientation_deg": 60.0, "energy_J_m2": 2.026, "excess_volume_A": 0.26, "work_of_separation_J_m2": 4.41, "roomiest_hole_radius_A": 2.1, "roomiest_hole_radius_in_the_bulk_A": 1.76, "repeat_in_coincidence_cells": 1, "found_by": "A search of 2,861 trials on interatomic potentials, ranked by the learned PET-MAD, varied the grains' slide, the boundary's number of atoms and its repeat, at the crystal's composition. r²SCAN relaxed the lowest candidates, and this is the lowest of those that ended soundly, or the simplest that ties with it. Another form lies within 3% of its energy."}, "in_the_perfect_crystal": [{"defect": "Sc on a site", "searched": {"PET-MAD": {"starts": 5, "forms": 1}, "r²SCAN": {"forms": 1}}, "forms": [{"form": "A", "Sc": {"neighbours_A": {"Mo": [2.78, 2.78, 2.78, 2.78, 2.78, 2.78, 2.78, 2.78, 3.15, 3.15, 3.15, 3.15, 3.15, 3.15]}, "next_atom_beyond_those_A": 4.46, "Voronoi_volume_A3": 16.3, "from_the_nearest_Mo_site_A": 0.0, "Bader_charge_e": 1.36}, "over_the_lowest_form_eV": {"r²SCAN": 0.0}}], "lowest_form_over_the_lowest_state_of_Sc_here_eV": {"r²SCAN": 0.0, "PBEsol": 0.0, "RPBE": 0.0}}, {"defect": "Sc in place of Mo, with one Mo vacancy", "searched": {"PET-MAD": {"starts": 25, "forms": 7, "paths": 16}, "r²SCAN": {"forms": 4, "paths": 2}}, "forms": [{"form": "A", "Sc": {"neighbours_A": {"Mo": [2.75, 2.75, 2.75, 2.84, 2.84, 2.84, 2.97, 3.05, 3.05, 3.05, 3.26, 3.26, 3.26]}, "next_atom_beyond_those_A": 4.23, "Voronoi_volume_A3": 18.6, "from_the_nearest_Mo_site_A": 0.23, "Bader_charge_e": 1.4}, "emptiest_Mo_site_before_it_was_emptied": {"neighbours_A": {"Mo": [2.73, 2.73, 2.73, 2.73, 2.73, 2.73, 2.73, 2.73, 3.15, 3.15, 3.15, 3.15, 3.15, 3.15]}, "next_atom_beyond_those_A": 4.46, "Voronoi_volume_A3": 15.6}, "nearest_atom_to_that_site_now_A": 2.49, "Sc_to_that_A": 2.49, "over_the_lowest_form_eV": {"r²SCAN": 0.0}}, {"form": "B", "Sc": {"neighbours_A": {"Mo": [2.78, 2.78, 2.78, 2.78, 2.78, 2.78, 2.79, 2.79, 3.14, 3.14, 3.14, 3.14, 3.16, 3.16]}, "next_atom_beyond_those_A": 4.45, "Voronoi_volume_A3": 16.3, "from_the_nearest_Mo_site_A": 0.01, "Bader_charge_e": 1.36}, "emptiest_Mo_site_before_it_was_emptied": {"neighbours_A": {"Mo": [2.73, 2.73, 2.73, 2.73, 2.73, 2.73, 2.73, 2.73, 3.15, 3.15, 3.15, 3.15, 3.15, 3.15]}, "next_atom_beyond_those_A": 4.46, "Voronoi_volume_A3": 15.6}, "nearest_atom_to_that_site_now_A": 2.68, "Sc_to_that_A": 4.44, "over_the_lowest_form_eV": {"r²SCAN": 0.17}}], "lowest_form_over_the_lowest_state_of_Sc_here_eV": {"r²SCAN": 2.94, "PBEsol": 2.89, "RPBE": 2.64}, "main_hops": [{"hop": 1, "between_forms": ["A", "A"], "atoms_that_move_A": [["Sc", 2.26]], "Sc_at_the_top": {"neighbours_A": {"Mo": [2.74, 2.74, 2.74, 2.74, 2.74, 2.74]}, "next_atom_beyond_those_A": 3.39, "Voronoi_volume_A3": 20.3, "Bader_charge_e": 1.4}, "top_over_its_two_ends_eV": {"r²SCAN": [0.7, 0.7]}, "top_over_the_lowest_form_eV": {"r²SCAN": 0.7}}, {"hop": 2, "between_forms": ["A", "B"], "atoms_that_move_A": [["Mo", 2.65]], "Mo_at_the_top": {"neighbours_A": {"Mo": [2.64, 2.67, 2.67, 2.71, 2.71, 2.73]}, "next_atom_beyond_those_A": 3.14, "Voronoi_volume_A3": 19.2, "Bader_charge_e": 0.04}, "top_over_its_two_ends_eV": {"r²SCAN": [1.43, 1.26]}, "top_over_the_lowest_form_eV": {"r²SCAN": 1.43}}], "lowest_route_in_any_direction": {"hops_in_a_repeat": 7, "repeat_A": 2.74, "highest_hop": 2, "migration_barrier_eV": {"r²SCAN": 1.43, "PBEsol": 1.32, "RPBE": 1.28}}}, {"defect": "Sc as an interstitial, or on a site beside an interstitial Mo atom", "not_calculated": "The learned potential put this defect's forms, and any routes that it found, over 1 eV above another's."}], "at_the_boundary": [{"defect": "Sc on a site", "searched": {"PET-MAD": {"starts": 25, "forms": 9}, "r²SCAN": {"forms": 3}}, "forms": [{"form": "A", "Sc": {"height_A": 0.01, "neighbours_A": {"Mo": [2.83, 2.84, 2.89, 2.9, 2.9, 2.92, 2.98, 2.98, 3.15, 3.16, 3.22, 3.24, 3.3, 3.31]}, "next_atom_beyond_those_A": 4.45, "Voronoi_volume_A3": 19.1, "from_the_nearest_Mo_site_A": 0.0, "Bader_charge_e": 1.46}, "over_the_lowest_form_eV": {"r²SCAN": 0.0}}, {"form": "B", "Sc": {"height_A": 1.53, "neighbours_A": {"Mo": [2.73, 2.73, 2.74, 2.92, 2.93, 2.94, 2.95, 3.04, 3.11, 3.17, 3.39, 3.4, 3.41]}, "next_atom_beyond_those_A": 3.52, "Voronoi_volume_A3": 18.5, "from_the_nearest_Mo_site_A": 0.39, "Bader_charge_e": 1.43}, "over_the_lowest_form_eV": {"r²SCAN": 0.02}}], "lowest_form_over_the_lowest_state_of_Sc_here_eV": {"r²SCAN": 0.0, "PBEsol": 0.0, "RPBE": 0.0}}, {"defect": "Sc in place of Mo, with one Mo vacancy", "searched": {"PET-MAD": {"starts": 261, "forms": 282, "paths": 1129}, "r²SCAN": {"forms": 18, "paths": 4, "further_tops_looked_at": 43}}, "forms": [{"form": "A", "Sc": {"height_A": 1.3, "neighbours_A": {"Mo": [2.84, 2.84, 2.84, 2.86, 2.92, 2.98, 3.08, 3.2, 3.21, 3.21, 3.32, 3.34]}, "next_atom_beyond_those_A": 3.57, "Voronoi_volume_A3": 19.9, "from_the_nearest_Mo_site_A": 0.61, "Bader_charge_e": 1.47}, "emptiest_Mo_site_before_it_was_emptied": {"height_A": 1.21, "neighbours_A": {"Mo": [2.44, 2.57, 2.66, 2.67, 2.67, 2.73, 2.87, 2.95, 3.05, 3.05, 3.05]}, "next_atom_beyond_those_A": 3.91, "Voronoi_volume_A3": 15.4}, "nearest_atom_to_that_site_now_A": 2.19, "Sc_to_that_A": 2.53, "host_atoms_well_off_their_sites": 3, "over_the_lowest_form_eV": {"r²SCAN": 0.0}}, {"form": "B", "Sc": {"height_A": 1.43, "neighbours_A": {"Mo": [2.84, 2.84, 2.85, 2.86, 2.91, 2.97, 3.08, 3.21, 3.22, 3.22, 3.3, 3.33]}, "next_atom_beyond_those_A": 3.58, "Voronoi_volume_A3": 19.9, "from_the_nearest_Mo_site_A": 0.58, "Bader_charge_e": 1.47}, "emptiest_Mo_site_before_it_was_emptied": {"height_A": 1.22, "neighbours_A": {"Mo": [2.44, 2.57, 2.66, 2.67, 2.67, 2.74, 2.83, 2.96, 3.05, 3.05, 3.05]}, "next_atom_beyond_those_A": 3.89, "Voronoi_volume_A3": 15.4}, "nearest_atom_to_that_site_now_A": 2.01, "Sc_to_that_A": 2.26, "over_the_lowest_form_eV": {"r²SCAN": 0.16}}, {"form": "C", "Sc": {"height_A": 1.49, "neighbours_A": {"Mo": [2.82, 2.83, 2.83, 2.84, 2.89, 2.97, 3.15, 3.16, 3.2, 3.21, 3.23, 3.36, 3.51, 3.52]}, "next_atom_beyond_those_A": 3.78, "Voronoi_volume_A3": 19.7, "from_the_nearest_Mo_site_A": 0.47, "Bader_charge_e": 1.46}, "emptiest_Mo_site_before_it_was_emptied": {"height_A": 1.21, "neighbours_A": {"Mo": [2.44, 2.57, 2.66, 2.67, 2.67, 2.73, 2.87, 2.95, 3.05, 3.05, 3.05]}, "next_atom_beyond_those_A": 3.91, "Voronoi_volume_A3": 15.4}, "nearest_atom_to_that_site_now_A": 2.02, "Sc_to_that_A": 2.39, "over_the_lowest_form_eV": {"r²SCAN": 0.36}}, {"form": "D", "Sc": {"height_A": 1.38, "neighbours_A": {"Mo": [2.58, 2.59, 2.77, 2.79, 2.88, 2.92, 2.94, 3.08, 3.11]}, "next_atom_beyond_those_A": 3.32, "Voronoi_volume_A3": 18.1, "from_the_nearest_Mo_site_A": 0.75, "Bader_charge_e": 1.3}, "emptiest_Mo_site_before_it_was_emptied": {"height_A": 1.91, "neighbours_A": {"Mo": [2.66, 2.67, 2.67, 2.73, 2.74, 2.75, 2.77, 3.12, 3.18, 3.18, 3.19, 3.19, 3.31]}, "next_atom_beyond_those_A": 3.83, "Voronoi_volume_A3": 17.0}, "nearest_atom_to_that_site_now_A": 1.47, "Sc_to_that_A": 1.94, "host_atoms_well_off_their_sites": 2, "over_the_lowest_form_eV": {"r²SCAN": 1.83}}, {"form": "E", "Sc": {"height_A": 1.3, "neighbours_A": {"Mo": [2.48, 2.55, 2.75, 2.76, 2.79, 2.79, 2.95, 2.96, 3.02, 3.04, 3.1]}, "next_atom_beyond_those_A": 3.85, "Voronoi_volume_A3": 16.3, "from_the_nearest_Mo_site_A": 0.11, "Bader_charge_e": 1.22}, "emptiest_Mo_site_before_it_was_emptied": {"height_A": 1.21, "neighbours_A": {"Mo": [2.44, 2.57, 2.66, 2.67, 2.67, 2.73, 2.87, 2.95, 3.05, 3.05, 3.05]}, "next_atom_beyond_those_A": 3.91, "Voronoi_volume_A3": 15.4}, "nearest_atom_to_that_site_now_A": 2.05, "Sc_to_that_A": 4.46, "host_atoms_well_off_their_sites": 1, "over_the_lowest_form_eV": {"r²SCAN": 1.88}}, {"form": "F", "Sc": {"height_A": 1.41, "neighbours_A": {"Mo": [2.5, 2.53, 2.78, 2.82, 2.83, 2.85, 2.86, 2.88, 2.89, 2.95, 2.96]}, "next_atom_beyond_those_A": 4.01, "Voronoi_volume_A3": 15.9, "from_the_nearest_Mo_site_A": 0.26, "Bader_charge_e": 1.24}, "emptiest_Mo_site_before_it_was_emptied": {"height_A": 1.91, "neighbours_A": {"Mo": [2.66, 2.67, 2.67, 2.73, 2.74, 2.75, 2.77, 3.12, 3.18, 3.18, 3.19, 3.19, 3.31]}, "next_atom_beyond_those_A": 3.83, "Voronoi_volume_A3": 17.0}, "nearest_atom_to_that_site_now_A": 1.61, "Sc_to_that_A": 5.06, "host_atoms_well_off_their_sites": 4, "over_the_lowest_form_eV": {"r²SCAN": 2.19}}], "lowest_form_over_the_lowest_state_of_Sc_here_eV": {"r²SCAN": 0.56, "PBEsol": 0.55, "RPBE": 0.52}, "main_hops": [{"hop": 1, "between_forms": ["D", "C"], "atoms_that_move_A": [["Sc", 1.66], ["Mo", 1.35]], "Sc_at_the_top": {"height_A": 1.38, "neighbours_A": {"Mo": [2.64, 2.69, 2.72, 2.73, 2.8, 2.84, 2.86]}, "next_atom_beyond_those_A": 3.2, "Voronoi_volume_A3": 18.1, "Bader_charge_e": 1.32}, "top_over_its_two_ends_eV": {"r²SCAN": [0.12, 1.59]}, "top_over_the_lowest_form_eV": {"r²SCAN": 1.94}}, {"hop": 2, "between_forms": ["F", "D"], "atoms_that_move_A": [["Mo", 1.08], ["Mo", 1.08], ["Mo", 1.05], ["Mo", 1.03]], "Mo_at_the_top": {"height_A": 1.12, "neighbours_A": {"Mo": [2.64, 2.76, 2.87, 2.91, 3.0, 3.09, 3.16, 3.16, 3.26, 3.26, 3.3], "Sc": [2.82]}, "next_atom_beyond_those_A": 3.42, "Voronoi_volume_A3": 18.9, "Bader_charge_e": 0.06}, "top": "A saddle that converged only to 0.00 eV/Å.", "top_over_its_two_ends_eV": {"r²SCAN": [0.0, 0.37]}, "top_over_the_lowest_form_eV": {"r²SCAN": 2.19}}, {"hop": 3, "between_forms": ["F", "E"], "atoms_that_move_A": [["Mo", 1.41], ["Mo", 1.1], ["Mo", 0.83]], "Mo_at_the_top": {"height_A": 1.38, "neighbours_A": {"Mo": [2.62, 2.67, 2.69, 2.7, 2.71, 2.76, 2.78, 3.06, 3.11, 3.19, 3.32, 3.38]}, "next_atom_beyond_those_A": 4.0, "Voronoi_volume_A3": 16.9, "Bader_charge_e": 0.01}, "top_over_its_two_ends_eV": {"r²SCAN": [0.08, 0.39]}, "top_over_the_lowest_form_eV": {"r²SCAN": 2.27}}], "lowest_route_along_[1-10]": {"hops_in_a_repeat": 10, "repeat_A": {"[1-10]": 2.23, "[11-2]": 3.86}, "highest_hop": 3, "migration_barrier_eV": {"r²SCAN": 2.27, "PBEsol": 2.1, "RPBE": 2.1}}, "lowest_route_along_[11-2]": {"hops_in_a_repeat": 10, "repeat_A": {"[1-10]": 2.23, "[11-2]": 3.86}, "highest_hop": 3, "migration_barrier_eV": {"r²SCAN": 2.27, "PBEsol": 2.1, "RPBE": 2.1}}}, {"defect": "Sc as an interstitial, or on a site beside an interstitial Mo atom", "searched": {"PET-MAD": {"starts": 208, "forms": 77, "paths": 998}, "r²SCAN": {"forms": 14, "paths": 8, "further_tops_looked_at": 19}}, "forms": [{"form": "A", "Sc": {"height_A": 2.69, "neighbours_A": {"Mo": [2.77, 2.8, 2.89, 2.9, 2.93, 2.97, 2.97, 2.99, 3.03, 3.17, 3.23, 3.24, 3.28, 3.47, 3.53]}, "next_atom_beyond_those_A": 4.24, "Voronoi_volume_A3": 18.8, "from_the_nearest_Mo_site_A": 0.26, "Bader_charge_e": 1.44}, "Mo_atom_farthest_off_a_site": {"height_A": 0.27, "neighbours_A": {"Mo": [2.31, 2.46, 2.62, 2.66, 2.7, 2.76, 2.84, 2.95, 2.96, 2.98, 3.03]}, "next_atom_beyond_those_A": 3.47, "Voronoi_volume_A3": 14.5, "from_the_nearest_Mo_site_A": 1.66}, "Sc_to_that_A": 3.47, "host_atoms_well_off_their_sites": 4, "over_the_lowest_form_eV": {"r²SCAN": 0.0}}, {"form": "B", "Sc": {"height_A": 2.71, "neighbours_A": {"Mo": [2.76, 2.83, 2.83, 2.9, 2.91, 2.96, 3.0, 3.01, 3.03, 3.16, 3.17, 3.29, 3.29, 3.48, 3.57]}, "next_atom_beyond_those_A": 4.24, "Voronoi_volume_A3": 18.8, "from_the_nearest_Mo_site_A": 0.21, "Bader_charge_e": 1.44}, "Mo_atom_farthest_off_a_site": {"height_A": 0.3, "neighbours_A": {"Mo": [2.31, 2.47, 2.64, 2.64, 2.7, 2.74, 2.89, 2.91, 2.95, 3.02, 3.02]}, "next_atom_beyond_those_A": 3.47, "Voronoi_volume_A3": 14.6, "from_the_nearest_Mo_site_A": 1.64}, "Sc_to_that_A": 3.57, "host_atoms_well_off_their_sites": 4, "over_the_lowest_form_eV": {"r²SCAN": 0.01}}, {"form": "C", "Sc": {"height_A": 0.0, "neighbours_A": {"Mo": [2.76, 2.8, 2.89, 2.9, 2.94, 2.97, 2.98, 2.99, 3.03, 3.17, 3.23, 3.23, 3.28, 3.47, 3.55]}, "next_atom_beyond_those_A": 4.23, "Voronoi_volume_A3": 18.8, "from_the_nearest_Mo_site_A": 0.08, "Bader_charge_e": 1.44}, "Mo_atom_farthest_off_a_site": {"height_A": 0.12, "neighbours_A": {"Mo": [2.31, 2.36, 2.62, 2.65, 2.72, 2.87, 2.94, 2.96, 2.97, 2.98], "Sc": [2.76]}, "next_atom_beyond_those_A": 3.71, "Voronoi_volume_A3": 14.3, "from_the_nearest_Mo_site_A": 1.82}, "Sc_to_that_A": 2.76, "host_atoms_well_off_their_sites": 1, "over_the_lowest_form_eV": {"r²SCAN": 0.2}}, {"form": "D", "Sc": {"height_A": 2.66, "neighbours_A": {"Mo": [2.34, 2.36, 2.69, 2.7, 2.7, 2.84, 2.88, 2.9, 2.9, 2.96, 2.97]}, "next_atom_beyond_those_A": 3.77, "Voronoi_volume_A3": 14.5, "from_the_nearest_Mo_site_A": 0.76, "Bader_charge_e": 1.1}, "Mo_atom_farthest_off_a_site": {"height_A": 0.33, "neighbours_A": {"Sc": [2.34], "Mo": [2.45, 2.65, 2.66, 2.69, 2.78, 2.86, 2.91, 2.98, 3.01, 3.02]}, "next_atom_beyond_those_A": 3.44, "Voronoi_volume_A3": 14.7, "from_the_nearest_Mo_site_A": 1.6}, "Sc_to_that_A": 2.34, "host_atoms_well_off_their_sites": 4, "over_the_lowest_form_eV": {"r²SCAN": 1.29}}], "lowest_form_over_the_lowest_state_of_Sc_here_eV": {"r²SCAN": 0.94, "PBEsol": 0.96, "RPBE": 0.9}, "main_hops": [{"hop": 1, "between_forms": ["D", "A"], "atoms_that_move_A": [["Mo", 2.61], ["Sc", 2.5]], "Sc_at_the_top": {"height_A": 2.66, "neighbours_A": {"Mo": [2.54, 2.54, 2.59, 2.59, 2.61, 2.76, 2.85, 3.14, 3.16, 3.24, 3.28]}, "next_atom_beyond_those_A": 3.77, "Voronoi_volume_A3": 16.5, "Bader_charge_e": 1.18}, "top_over_its_two_ends_eV": {"r²SCAN": [0.99, 2.28]}, "top_over_the_lowest_form_eV": {"r²SCAN": 2.28}}, {"hop": 2, "between_forms": ["D", "B"], "atoms_that_move_A": [["Mo", 2.6], ["Sc", 2.53]], "Sc_at_the_top": {"height_A": 2.73, "neighbours_A": {"Mo": [2.53, 2.55, 2.57, 2.6, 2.63, 2.81, 2.81, 3.15, 3.16, 3.24, 3.28]}, "next_atom_beyond_those_A": 3.75, "Voronoi_volume_A3": 16.5, "Bader_charge_e": 1.18}, "top_over_its_two_ends_eV": {"r²SCAN": [1.0, 2.28]}, "top_over_the_lowest_form_eV": {"r²SCAN": 2.29}}, {"hop": 3, "between_forms": ["D", "A"], "atoms_that_move_A": [["Mo", 2.63], ["Sc", 2.56]], "Sc_at_the_top": {"height_A": 2.68, "neighbours_A": {"Mo": [2.53, 2.54, 2.57, 2.6, 2.64, 2.75, 2.85, 3.15, 3.19, 3.22, 3.24]}, "next_atom_beyond_those_A": 3.8, "Voronoi_volume_A3": 16.5, "Bader_charge_e": 1.18}, "top_over_its_two_ends_eV": {"r²SCAN": [1.01, 2.29]}, "top_over_the_lowest_form_eV": {"r²SCAN": 2.29}}], "lowest_route_along_[1-10]": {"hops_in_a_repeat": 2, "repeat_A": {"[1-10]": 4.46, "[11-2]": 0.0}, "highest_hop": 3, "migration_barrier_eV": {"r²SCAN": 2.29, "PBEsol": 2.22, "RPBE": 2.21}}, "lowest_route_along_[11-2]": {"highest_hop": 3, "migration_barrier_eV": {"r²SCAN": 2.29, "PBEsol": 2.22, "RPBE": 2.21}}}], "result": {"in the perfect crystal": {"carried_in_r²SCAN_by": "Sc in place of Mo, with one Mo vacancy", "activation_energy_eV": {"r²SCAN": 4.37, "PBEsol": 4.22, "RPBE": 3.92}}, "along [1-10]": {"carried_in_r²SCAN_by": "Sc in place of Mo, with one Mo vacancy", "activation_energy_eV": {"r²SCAN": 2.83, "PBEsol": 2.65, "RPBE": 2.62}}, "along [11-2]": {"carried_in_r²SCAN_by": "Sc in place of Mo, with one Mo vacancy", "activation_energy_eV": {"r²SCAN": 2.83, "PBEsol": 2.65, "RPBE": 2.62}}, "segregation_energy_eV_negative_if_bound": {"r²SCAN": -0.45, "PBEsol": -0.32, "RPBE": -0.4}, "easiest_top_over_the_lowest_state_in_the_perfect_crystal_eV": {"r²SCAN": 2.38, "PBEsol": 2.33, "RPBE": 2.21}, "easiest_direction_less_the_perfect_crystal_eV": {"r²SCAN": -1.54, "PBEsol": -1.57, "RPBE": -1.3}, "agreement": "The methods agree on the sign. In r²SCAN, PBEsol and RPBE the activation energy is lower along the boundary. They span 0.27 eV, or 17% of the largest.", "with_the_segregation_energy_counted": {"about": "That difference plus the segregation energy is the change in the activation energy of the flux of Sc, while it's dilute and in equilibrium with the perfect crystal. A strongly bound one soon fills its sites, and then gains less.", "easiest_direction_less_the_perfect_crystal_eV": {"r²SCAN": -1.99, "PBEsol": -1.89, "RPBE": -1.71}, "agreement": "The methods agree on the sign. In r²SCAN, PBEsol and RPBE that flux has a lower activation energy along the boundary. They span 0.28 eV, or 14% of the largest."}, "log10_rates": {"about": "The common logarithm of (kT/h) exp(−E/kT), per second, with that activation energy as E. The prefactor is assumed, and entropies and correlation are left out, so it may be off by a few powers of ten.", "at_100_C": {"easiest direction": {"r²SCAN": -25.3, "PBEsol": -22.9, "RPBE": -22.5, "spread": 2.8}, "perfect crystal": {"r²SCAN": -46.1, "PBEsol": -44.1, "RPBE": -40.1, "spread": 6.0}}, "at_400_C": {"easiest direction": {"r²SCAN": -8.0, "PBEsol": -6.7, "RPBE": -6.5, "spread": 1.5}, "perfect crystal": {"r²SCAN": -19.6, "PBEsol": -18.4, "RPBE": -16.2, "spread": 3.4}}}}, "structures": {"of": "Sc in place of Mo, with one Mo vacancy, at the boundary, relaxed in r²SCAN", "cell_A": [[8.9117, 0.0, 0.0], [4.4559, 7.7178, 0.0], [0.0, 0.0, 27.8113]], "boundary_at_z_A": 13.91, "symbols": "Mo Mo Mo Mo Mo Mo Mo Mo Mo Mo Mo Mo Mo Mo Mo Mo Mo Mo Mo Mo Mo Mo Mo Mo Mo Mo Mo Mo Mo Mo Mo Mo Mo Mo Mo Mo Mo Mo Mo Mo Mo Mo Mo Mo Mo Mo Mo Mo Mo Mo Mo Mo Mo Mo Mo Mo Mo Mo Mo Mo Mo Mo Mo Mo Mo Mo Mo Mo Mo Mo Mo Mo Mo Mo Mo Mo Mo Mo Mo Mo Mo Mo Mo Mo Mo Mo Mo Mo Mo Mo Mo Mo Mo Mo Mo Mo Mo Mo Mo Mo Mo Mo Mo Mo Mo Mo Mo Mo Mo Mo Mo Mo Mo Mo Mo Mo Mo Mo Sc", "lowest_form_A": [[3.34, 1.93, 0.01], [1.06, 0.78, 1.22], [5.52, 3.34, 1.92], [5.62, 3.09, 25.91], [1.17, 0.51, 26.6], [5.57, 5.79, 0.01], [3.29, 4.64, 1.22], [7.74, 7.2, 1.92], [7.85, 6.95, 25.91], [3.4, 4.37, 26.6], [7.8, 1.93, 0.01], [5.51, 0.78, 1.22], [9.97, 3.34, 1.92], [10.08, 3.09, 25.91], [5.63, 0.51, 26.6], [10.03, 5.79, 0.01], [7.74, 4.64, 1.22], [12.2, 7.2, 1.92], [12.31, 6.95, 25.91], [7.85, 4.37, 26.6], [3.29, 2.07, 2.86], [1.06, 0.78, 3.8], [5.52, 3.36, 4.7], [3.3, 2.08, 5.62], [1.06, 0.78, 6.54], [5.52, 3.37, 7.5], [3.32, 2.1, 8.36], [1.07, 0.77, 9.22], [5.54, 3.32, 10.38], [3.27, 1.96, 11.14], [1.15, 0.52, 13.07], [3.34, 1.82, 14.0], [5.61, 3.04, 14.91], [1.16, 0.48, 15.81], [3.37, 1.78, 16.73], [5.62, 3.08, 17.64], [1.16, 0.49, 18.56], [3.4, 1.79, 19.46], [5.62, 3.07, 20.38], [1.16, 0.5, 21.29], [3.39, 1.79, 22.21], [5.62, 3.08, 23.12], [1.17, 0.51, 24.02], [3.4, 1.79, 24.96], [5.51, 5.92, 2.87], [3.29, 4.64, 3.8], [7.75, 7.22, 4.69], [5.52, 5.92, 5.62], [3.3, 4.65, 6.54], [7.75, 7.2, 7.41], [5.52, 5.9, 8.4], [3.32, 4.64, 9.36], [7.77, 7.26, 9.98], [5.56, 5.85, 11.16], [3.54, 4.25, 12.94], [7.78, 6.86, 12.37], [5.61, 5.57, 13.99], [7.86, 6.93, 14.91], [3.4, 4.36, 15.82], [5.62, 5.64, 16.72], [7.84, 6.93, 17.65], [3.39, 4.36, 18.55], [5.62, 5.64, 19.47], [7.85, 6.93, 20.38], [3.39, 4.36, 21.29], [5.62, 5.65, 22.21], [7.85, 6.94, 23.13], [3.4, 4.37, 24.02], [5.63, 5.65, 24.96], [7.74, 2.07, 2.86], [5.52, 0.78, 3.8], [9.97, 3.36, 4.69], [7.74, 2.08, 5.62], [5.52, 0.79, 6.54], [9.98, 3.36, 7.42], [7.72, 2.1, 8.36], [5.52, 0.82, 9.28], [9.96, 3.33, 9.96], [7.84, 1.97, 11.14], [10.07, 3.14, 12.38], [7.88, 1.82, 14.0], [10.07, 3.09, 14.91], [5.61, 0.51, 15.8], [7.86, 1.78, 16.73], [10.07, 3.07, 17.64], [5.62, 0.5, 18.53], [7.84, 1.79, 19.46], [10.07, 3.08, 20.38], [5.62, 0.5, 21.29], [7.85, 1.79, 22.21], [10.08, 3.08, 23.13], [5.62, 0.51, 24.02], [7.85, 1.79, 24.96], [9.97, 5.93, 2.87], [7.75, 4.64, 3.8], [12.2, 7.22, 4.7], [9.97, 5.93, 5.61], [7.74, 4.65, 6.54], [12.2, 7.2, 7.42], [9.98, 5.93, 8.36], [7.72, 4.64, 9.35], [12.18, 7.27, 9.98], [10.01, 5.78, 11.24], [7.68, 4.24, 12.92], [12.34, 6.87, 12.37], [10.07, 5.65, 14.0], [12.27, 6.93, 14.91], [7.83, 4.36, 15.82], [10.07, 5.64, 16.71], [12.3, 6.93, 17.64], [7.84, 4.36, 18.55], [10.07, 5.65, 19.46], [12.3, 6.93, 20.38], [7.85, 4.36, 21.29], [10.08, 5.64, 22.21], [12.31, 6.94, 23.13], [7.85, 4.37, 24.02], [10.08, 5.65, 24.96], [5.6, 0.83, 12.6]], "top_of_the_easiest_route_A": [[3.34, 1.93, 0.01], [1.06, 0.78, 1.22], [5.52, 3.34, 1.92], [5.62, 3.09, 25.91], [1.17, 0.51, 26.6], [5.57, 5.79, 0.01], [3.29, 4.64, 1.22], [7.74, 7.2, 1.92], [7.85, 6.95, 25.91], [3.4, 4.37, 26.6], [7.8, 1.93, 0.01], [5.51, 0.78, 1.22], [9.97, 3.34, 1.92], [10.08, 3.09, 25.91], [5.63, 0.51, 26.6], [10.03, 5.79, 0.01], [7.74, 4.64, 1.22], [12.2, 7.2, 1.92], [12.31, 6.95, 25.91], [7.85, 4.37, 26.6], [3.28, 2.06, 2.87], [1.06, 0.76, 3.8], [5.52, 3.34, 4.69], [3.29, 2.05, 5.62], [1.06, 0.76, 6.55], [5.52, 3.32, 7.44], [3.25, 2.03, 8.36], [1.05, 0.72, 9.39], [5.51, 3.29, 9.99], [3.33, 1.99, 11.11], [-0.42, -0.46, 12.52], [3.42, 1.9, 13.96], [5.62, 3.12, 15.02], [1.15, 0.56, 15.66], [3.36, 1.84, 16.72], [5.62, 3.12, 17.63], [1.16, 0.55, 18.53], [3.4, 1.83, 19.45], [5.62, 3.11, 20.38], [1.17, 0.53, 21.28], [3.39, 1.81, 22.21], [5.62, 3.09, 23.12], [1.17, 0.53, 24.02], [3.4, 1.8, 24.95], [5.51, 5.92, 2.87], [3.29, 4.62, 3.8], [7.74, 7.2, 4.71], [5.52, 5.9, 5.62], [3.29, 4.61, 6.54], [7.74, 7.18, 7.45], [5.52, 5.92, 8.35], [3.28, 4.6, 9.29], [7.82, 7.16, 10.1], [5.57, 5.8, 11.1], [2.92, 4.47, 12.5], [7.48, 7.14, 12.54], [5.61, 5.66, 14.04], [7.88, 6.96, 14.98], [3.37, 4.42, 15.77], [5.62, 5.71, 16.74], [7.83, 6.99, 17.63], [3.39, 4.4, 18.54], [5.62, 5.68, 19.45], [7.85, 6.96, 20.37], [3.39, 4.39, 21.28], [5.62, 5.67, 22.21], [7.85, 6.95, 23.12], [3.4, 4.38, 24.02], [5.62, 5.66, 24.95], [7.74, 2.06, 2.87], [5.52, 0.76, 3.8], [9.97, 3.34, 4.71], [7.74, 2.05, 5.62], [5.52, 0.75, 6.54], [9.98, 3.31, 7.47], [7.78, 2.03, 8.36], [5.52, 0.73, 9.26], [9.98, 3.38, 10.22], [7.78, 1.98, 11.09], [10.04, 1.82, 12.53], [7.79, 1.87, 13.95], [10.08, 3.18, 14.87], [5.62, 0.56, 15.81], [7.87, 1.84, 16.72], [10.08, 3.11, 17.62], [5.62, 0.55, 18.55], [7.85, 1.83, 19.45], [10.08, 3.11, 20.37], [5.62, 0.53, 21.28], [7.85, 1.81, 22.21], [10.08, 3.09, 23.12], [5.62, 0.53, 24.02], [7.85, 1.8, 24.95], [9.97, 5.92, 2.87], [7.75, 4.62, 3.8], [12.2, 7.2, 4.71], [9.97, 5.9, 5.62], [7.75, 4.61, 6.54], [12.21, 7.18, 7.45], [9.98, 5.88, 8.35], [7.76, 4.6, 9.3], [12.14, 7.14, 10.12], [10.01, 5.9, 11.18], [8.32, 4.41, 12.62], [10.04, 8.27, 12.95], [10.06, 5.82, 13.92], [12.26, 6.97, 14.98], [7.88, 4.41, 15.78], [10.07, 5.69, 16.73], [12.31, 6.99, 17.63], [7.85, 4.4, 18.54], [10.08, 5.69, 19.44], [12.31, 6.96, 20.37], [7.86, 4.39, 21.28], [10.08, 5.67, 22.21], [12.31, 6.95, 23.12], [7.85, 4.38, 24.02], [10.08, 5.66, 24.95], [5.6, 3.31, 12.48]]}, "run_times": ["search for forms and paths on the learned potential PET-MAD, 28 runs (119 to 129 atoms): 1 to 2,816 s each on 8 vCPUs (AMD EPYC, AMD EPYC 9755, Intel Xeon).", "search for forms and paths on the learned potential PET-MAD, 2 runs (119 to 121 atoms): 3,214 to 3,418 s each on 16 vCPUs (Intel Xeon, Intel Xeon 6975P-C).", "force constants on the learned potential PET-MAD, from which DFT's optimiser starts, 21 runs (119 to 121 atoms): 38 to 174 s each on 8 vCPUs (AMD EPYC 9755).", "r²SCAN relaxations of forms, paths and saddles in the DFT code, 27 runs (119 to 121 atoms): 13 to 233 s each on one H100.", "r²SCAN single point, with a search for lower electronic states, in the DFT code, 22 runs (119 to 128 atoms): 34 to 56 s each on one H100.", "PBEsol stresses of the perfect crystal, for its lattice, in the DFT code (1 atoms): 5 s on 16 vCPUs (AMD EPYC).", "PBEsol single point, with a search for lower electronic states, in the DFT code, 12 runs (119 to 128 atoms): 20 to 30 s each on one H100.", "RPBE stresses of the perfect crystal, for its lattice, in the DFT code (1 atoms): 4 s on 16 vCPUs (AMD EPYC).", "RPBE single point, with a search for lower electronic states, in the DFT code, 12 runs (119 to 128 atoms): 16 to 32 s each on one H100.", "r²SCAN single point, with a search for lower electronic states, in the DFT code, 2 runs (120 to 128 atoms): 265 to 537 s each on 16 vCPUs (AMD EPYC).", "PBEsol single point, with a search for lower electronic states, in the DFT code, 2 runs (120 to 128 atoms): 143 to 201 s each on 16 vCPUs (AMD EPYC).", "RPBE single point, with a search for lower electronic states, in the DFT code, 2 runs (120 to 128 atoms): 108 to 193 s each on 16 vCPUs (AMD EPYC).", "r²SCAN relaxations of forms, paths and saddles in the DFT code, 6 runs (127 to 128 atoms): 376 to 1,126 s each on 8 vCPUs (AMD EPYC 9755)."]}